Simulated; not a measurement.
{"property": "migration barrier of a dopant or an impurity", "host": "GaN", "host_structure": "wurtzite", "guest": "Zn", "defect": "interstitial Zn", "charge": 2, "unpaired_electrons": 0, "choice_of_charge": "A rough first look in r²SCAN tried the charges +2 and 0. This one was taken as the lowest of those over part of the gap. It needn't be the stable one at a given Fermi level.", "definition": "The highest point of the lowest path that was found on which the guest can travel without end in at least one direction, counted from the defect's lowest form (a form is a relaxed local minimum), at a fixed charge and spin. As for diffusion in equilibrium, the path needn't pass through that form, though a guest that starts there has to get out of it first. The guest may take a host atom's site while that atom stays beside it (within 3.3 Å for the lowest form, unless the path has a lower one, and about 4.7 Å on the way, or 0.3 Å more in the larger cell). It leaves out the energy to form the defect, and any trapping at others.", "method": "Plane-wave PAW DFT in our DFT code, on the host's r²SCAN lattice, with the supercell fixed and all atoms free. Forms were relaxed from many starts and joined by climbing-image elastic bands, in r²SCAN at 420 eV, in 96 sites with one mean-value k-point. The search then went on from its low forms and hops in 300 sites with one mean-value k-point. In all it took 72 relaxations and 36 bands in r²SCAN. r²SCAN's barrier is from single points on the deciding structures, at 520 eV with 2×2×2 k-points. HSE06's adds to each of those the change from r²SCAN to HSE06 in the 96-site cell, where both relaxed the forms and the bands. HSE06 had no search of its own. The barrier has no spin polarisation. Single points at 420 eV, with the searches' k-points, then tested the lowest form and the highest saddle against r²SCAN's triplet and, if that lay under 2.5 eV above, against a start with opposite spins. Warnings about magnetism can come from those. A charged cell has a uniform background, and no correction, which would nearly cancel in a barrier. There is no zero-point, thermal, spin–orbit or added dispersion term.", "known_errors": "Against measured barriers of interstitials, r²SCAN missed 13 in covalent semiconductors, mostly silicon, by 0.11 eV on average (at worst 0.75 too low); 5 of H, Li and He in TiO₂, SnO₂ and In₂O₃ by 0.42 eV on average (at worst 1.15 too low); and 10 loosely measured ones, most in nitrides, by 0.43 eV on average (at worst 1.15 too low). HSE06 did about as well. None was of a halogen or in HfO₂, ZrO₂ or Al₂O₃, and a measured barrier can include trapping or be along a harder direction. The search can miss a lower form or path. A second one, with other random starts and twice the effort, moved 3 of 97 barriers by over 0.1 eV. VASP, on the same structures, came within 0.02 eV of 18 r²SCAN barriers of closed-shell defects in hosts with a gap, on average, and 0.11 at worst.", "migration_barrier_eV": {"r2SCAN": 1.08, "HSE06": 1.14}, "r2SCAN_barrier_is_for_travel": "within the (0 0 1) plane", "directions": {"about": "These are r²SCAN's as relaxed, and those by extent count from form A. Directions and planes are in the conventional cell, and stand for their equivalents, which together may span more dimensions than one path does. All but the lowest had a lighter search, and so are upper bounds.", "r2SCAN_barriers_by_extent_of_travel_eV": {"within the (0 0 1) plane": 1.08, "in all three dimensions": 1.15}}, "path": {"about": "Structures and energies here are r²SCAN's as relaxed, before the final single points, and energies count from form A. A letter stands for all of a form's copies by symmetry, and a hop may be taken either way. Up to five of the lowest forms are listed, with those on the path. Other atoms than those named may lie well off their sites.", "forms": {"A": {"r2SCAN_energy_eV": 0.0, "is": "Zn between the sites. Nearest to the guest are 3 N at 2.00 Å and 3 Ga at 2.37 Å."}, "B": {"r2SCAN_energy_eV": 1.04, "is": "Zn between the sites. Nearest to the guest are 4 N at 1.85 to 2.12 Å and 1 Ga at 2.24 Å."}}, "hops": [{"hop": 1, "between": ["A", "A"], "largest_moves": "Zn by 3.2 Å", "r2SCAN_energies_along_it_eV": [0.0, 0.67, 1.08, 1.06, 0.95, 0.54, 0.0], "is_the_highest": true}], "a_sequence_of_hops_that_repeats": [1], "at_the_highest_saddle": "Nearest to the guest are 3 N at 1.84 to 2.01 Å and 1 Ga at 2.24 Å."}, "r2SCAN_as_relaxed_by_sites_in_the_supercell_eV": {"96": 1.07, "300": 1.08, "96, for the larger cell's form and saddle": 1.07}, "structures": {"about": "The cells are the host's r²SCAN ones. The atoms are those within 4.5 Å of the guest, in Å from it, as r²SCAN relaxed them. The saddle needn't lie beside the lowest form.", "space_group": "P6_3mc (186)", "conventional_cell_ang": [[3.183, 0.0, 0.0], [-1.591, 2.757, 0.0], [0.0, 0.0, 5.183]], "supercell_ang": [[0.0, 0.0, 15.55], [15.915, 0.0, 0.0], [-7.957, 13.783, 0.0]], "lowest_form": ["Zn 0.00 0.00 0.00", "N -1.58 -0.91 0.82", "N 1.58 -0.91 0.82", "N 0.00 1.82 0.82", "Ga 0.00 2.00 -1.28", "Ga 1.73 -1.00 -1.28", "Ga -1.73 -1.00 -1.28", "Ga 0.00 -1.97 1.57", "Ga -1.71 0.99 1.57", "Ga 1.71 0.99 1.57", "N -1.58 0.91 -1.76", "N 1.58 0.91 -1.76", "N 0.00 -1.83 -1.76", "N 0.00 -3.71 0.82", "N 3.22 1.86 0.82", "N -3.22 1.86 0.82", "Ga -3.20 1.85 -1.13", "Ga 3.20 1.85 -1.13", "Ga 0.00 -3.70 -1.13", "N -1.60 0.92 3.46", "N 0.00 -1.85 3.46", "N 1.60 0.92 3.47", "Ga 3.21 -1.86 1.47", "Ga 0.00 3.71 1.47", "Ga -3.21 -1.86 1.47", "Ga -1.60 0.92 -3.75", "Ga 0.00 -1.85 -3.75", "Ga 1.60 0.92 -3.75", "N 0.00 3.77 -1.81", "N -3.27 -1.89 -1.81", "N 3.27 -1.89 -1.81", "Ga -1.60 -0.93 4.09", "Ga 0.00 1.85 4.09", "Ga 1.60 -0.93 4.09"], "highest_saddle": ["Zn 0.00 0.00 0.00", "N -1.69 0.56 0.46", "N 1.83 0.34 0.66", "N 0.17 -0.49 -1.94", "Ga 0.85 -1.00 1.81", "Ga -1.70 0.53 -1.53", "Ga 1.92 0.42 -1.49", "N 0.25 -2.38 0.65", "Ga 0.21 -2.40 -1.37", "Ga -1.46 2.29 1.26", "Ga 1.79 2.24 1.30", "N 0.19 3.11 0.62", "Ga -3.05 -0.53 1.25", "N -1.43 2.32 -2.04", "Ga 0.18 3.16 -1.34", "N 1.79 2.25 -1.97", "N 0.25 -0.56 3.46", "N -3.11 -0.57 -2.04", "Ga 3.52 -0.56 1.27", "Ga -1.40 -3.28 1.29", "N -2.98 -2.36 0.62", "Ga 0.17 -0.51 -3.95", "N 3.44 -0.56 -1.99", "Ga -3.01 -2.38 -1.33", "N -1.40 -3.27 -1.95", "Ga 1.87 -3.41 1.26", "Ga -1.42 0.40 3.86", "N -1.40 2.22 3.21", "N 3.40 -2.39 0.63", "N 1.80 -3.29 -1.96", "N 1.79 2.22 3.24", "Ga 3.40 -2.39 -1.33", "N -2.98 -0.53 3.20", "Ga 1.85 0.45 3.99", "N -3.03 3.20 0.61"]}, "warnings_in_any_run_including_those_set_aside": {"cutoff_below_recommended": "The cutoff of 420 eV is below the recommended 500 eV.", "neb_end_point": "The last end point is at least 1.026 eV higher than another geometry on the same side of the energy maximum, so the barrier from this end point is underestimated.", "lost_moment": "An atom or the cell lost its initial magnetic moment."}, "run_times": ["a first look at one charge, with several r²SCAN relaxations side by side, in our DFT code (97 atoms): 175 s on 16 vCPUs (AMD EPYC).", "a stretch of the search, which is many r²SCAN relaxations and elastic bands, in our DFT code, 3 runs (97 to 301 atoms): 803 to 3,410 s each on 16 vCPUs (AMD EPYC).", "r²SCAN single point, in our DFT code, 2 runs (97 atoms): 21 to 24 s each on 16 vCPUs (AMD EPYC).", "r²SCAN single point, at the higher cutoff and on the finer mesh, in our DFT code, 3 runs (301 atoms): 353 to 512 s each on 16 vCPUs (AMD EPYC).", "relaxations in r²SCAN and then in HSE06, in our DFT code (97 atoms): 85 s on 16 vCPUs (AMD EPYC).", "elastic bands in r²SCAN and then in HSE06, with their ends' relaxations, in our DFT code, 2 runs (97 atoms): 459 to 464 s each on 16 vCPUs (AMD EPYC).", "HSE06 single point, in our DFT code (97 atoms): 73 s on 16 vCPUs (AMD EPYC).", "r²SCAN single points that test a closed shell against spin-polarised states, in our DFT code, 3 runs (97 to 301 atoms): 53 to 527 s each on 16 vCPUs (AMD EPYC)."]}